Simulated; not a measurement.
{"property": "migration barrier of a dopant or an impurity", "host": "SiC", "host_structure": "3C", "guest": "N", "defect": "interstitial N", "charge": 0, "unpaired_electrons": 1, "choice_of_charge": "A rough first look in r²SCAN tried the charges +3, +1, 0 and −1. This one was taken as the lowest of those over part of the gap. It needn't be the stable one at a given Fermi level.", "definition": "The highest point of the lowest path that was found on which the guest can travel without end in at least one direction, counted from the defect's lowest form (a form is a relaxed local minimum), at a fixed charge and spin. As for diffusion in equilibrium, the path needn't pass through that form, though a guest that starts there has to get out of it first. The guest may take a host atom's site while that atom stays beside it (within 3.3 Å for the lowest form, unless the path has a lower one, and about 4.7 Å on the way, or 0.3 Å more in the larger cell). It leaves out the energy to form the defect, and any trapping at others.", "method": "Plane-wave PAW DFT in our DFT code, on the host's r²SCAN lattice, with the supercell fixed and all atoms free. Forms were relaxed from many starts and joined by climbing-image elastic bands, in r²SCAN at 420 eV, in 128 sites with one mean-value k-point. The search then went on from its low forms and hops in 250 sites with one mean-value k-point. In all it took 117 relaxations and 93 bands in r²SCAN. r²SCAN's barrier is from single points on the deciding structures, at 520 eV with 2×2×2 k-points. HSE06's adds to each of those the change from r²SCAN to HSE06 in the 128-site cell, where both relaxed the forms and the bands. HSE06 had no search of its own. The number of unpaired electrons was held, and a path on which it changes could be lower. There is no zero-point, thermal, spin–orbit or added dispersion term.", "known_errors": "Against measured barriers of interstitials, r²SCAN missed 13 in covalent semiconductors, mostly silicon, by 0.11 eV on average (at worst 0.75 too low); 5 of H, Li and He in TiO₂, SnO₂ and In₂O₃ by 0.42 eV on average (at worst 1.15 too low); and 10 loosely measured ones, most in nitrides, by 0.43 eV on average (at worst 1.15 too low). HSE06 did about as well. None was of a halogen or in HfO₂, ZrO₂ or Al₂O₃, and a measured barrier can include trapping or be along a harder direction. The search can miss a lower form or path. A second one, with other random starts and twice the effort, moved 3 of 97 barriers by over 0.1 eV. VASP, on the same structures, came within 0.02 eV of 18 r²SCAN barriers of closed-shell defects in hosts with a gap, on average, and 0.11 at worst.", "migration_barrier_eV": {"r2SCAN": 2.18, "HSE06": 2.09}, "r2SCAN_barrier_is_for_travel": "in all three dimensions", "directions": {"about": "These are r²SCAN's as relaxed, and those by extent count from form A. Directions and planes are in the conventional cell, and stand for their equivalents, which together may span more dimensions than one path does. All but the lowest had a lighter search, and so are upper bounds.", "r2SCAN_barriers_by_extent_of_travel_eV": {"in all three dimensions": 2.2}}, "path": {"about": "Structures and energies here are r²SCAN's as relaxed, before the final single points, and energies count from form A. A letter stands for all of a form's copies by symmetry, and a hop may be taken either way. Up to five of the lowest forms are listed, with those on the path. Other atoms than those named may lie well off their sites.", "forms": {"A": {"r2SCAN_energy_eV": 0.0, "is": "N 0.8 Å from a site of C. Nearest to the guest are 1 C at 1.39 Å and 2 Si at 1.69 to 1.70 Å."}, "B": {"r2SCAN_energy_eV": 0.26, "is": "N 0.9 Å from a site of C. Nearest to the guest are 1 C at 1.37 Å, 1 Si at 1.65 Å and 1 Si at 1.89 Å."}, "C": {"r2SCAN_energy_eV": 1.32, "is": "N on a site of C, with a displaced C atom 2.5 Å from it. Nearest to the guest are 4 Si at 1.81 to 1.94 Å."}, "D": {"r2SCAN_energy_eV": 1.37, "is": "N on a site of C, with a displaced C atom 2.7 Å from it. Nearest to the guest are 4 Si at 1.85 to 1.97 Å."}, "E": {"r2SCAN_energy_eV": 1.67, "is": "N on a site of C, with a displaced C atom 2.7 Å from it. Nearest to the guest are 4 Si at 1.85 to 1.93 Å."}, "F": {"r2SCAN_energy_eV": 1.97, "is": "N 1.0 Å from a site of Si. Nearest to the guest are 2 C at 1.52 to 1.58 Å and 1 Si at 1.64 Å."}}, "hops": [{"hop": 1, "between": ["B", "A"], "largest_moves": "N by 1.1 Å", "r2SCAN_energies_along_it_eV": [0.24, 0.66, 0.26, 0.25, 0.0]}, {"hop": 2, "between": ["A", "F"], "largest_moves": "N by 1.1 Å", "r2SCAN_energies_along_it_eV": [0.01, 0.37, 0.63, 2.07, 2.2, 1.97], "is_the_highest": true, "its_moments_or_occupations_change_on_the_way": true}, {"hop": 3, "between": ["A", "F"], "largest_moves": "N by 1.0 Å", "r2SCAN_energies_along_it_eV": [0.0, 0.41, 0.51, 2.08, 1.97]}], "a_sequence_of_hops_that_repeats": [1, 1, 2, 3], "at_the_highest_saddle": "Nearest to the guest are 2 C at 1.55 Å and 1 Si at 1.64 Å."}, "r2SCAN_as_relaxed_by_sites_in_the_supercell_eV": {"128": 2.17, "250": 2.2, "128, for the larger cell's form and saddle": 2.17}, "structures": {"about": "The cells are the host's r²SCAN ones. The atoms are those within 4.5 Å of the guest, in Å from it, as r²SCAN relaxed them. The saddle needn't lie beside the lowest form.", "space_group": "F-43m (216)", "conventional_cell_ang": [[4.356, 0.0, 0.0], [0.0, 4.356, 0.0], [0.0, 0.0, 4.356]], "supercell_ang": [[0.0, 10.891, 10.891], [10.891, 0.0, 10.891], [10.891, 10.891, 0.0]], "lowest_form": ["N 0.00 0.00 0.00", "C 0.02 -1.39 0.00", "Si -1.12 0.55 1.14", "Si 1.14 0.54 -1.13", "Si -1.15 -2.06 -1.17", "Si 1.18 -2.06 1.17", "C -2.23 1.51 0.00", "C 0.01 1.51 -2.24", "C 0.01 1.51 2.24", "C 2.25 1.50 0.00", "Si -1.09 2.55 -1.10", "Si 1.12 2.55 1.11", "C -2.11 -0.74 2.13", "C 2.14 -0.74 -2.12", "C -2.14 -0.78 -2.15", "C 2.16 -0.78 2.15", "Si -3.24 0.33 -1.07", "Si -1.06 0.33 -3.25", "Si 1.09 0.33 3.26", "Si 3.27 0.33 1.08", "C 0.01 3.61 0.00", "C -2.23 -3.03 0.00", "C 0.01 -3.03 2.24", "C 0.01 -3.04 -2.24", "C 2.25 -3.04 0.00", "Si -3.24 -1.86 1.07", "Si -1.06 -1.86 3.25", "Si 1.08 -1.86 -3.25", "Si 3.26 -1.86 -1.07", "Si -3.29 2.56 1.10", "Si -1.08 2.55 3.30", "Si 1.11 2.55 -3.30", "Si 3.31 2.55 -1.09", "Si -1.09 -4.07 1.10", "Si 1.11 -4.07 -1.10", "C -4.34 -0.76 0.00", "C 0.01 -0.76 -4.35", "C 0.01 -0.76 4.35", "C 4.36 -0.76 0.00"], "highest_saddle": ["N 0.00 0.00 0.00", "C 0.79 1.27 0.40", "C -1.28 -0.79 0.39", "Si -0.20 0.19 -1.61", "Si 1.97 0.20 1.35", "Si -0.20 -1.97 1.35", "C 0.97 -0.98 -2.28", "C 0.88 -0.88 2.42", "Si -0.28 2.45 1.34", "Si -2.45 0.27 1.34", "Si 1.93 -1.93 -0.94", "C -1.40 1.39 -2.17", "C -1.35 1.34 2.41", "Si 1.87 2.33 -0.93", "C 3.01 -0.85 0.17", "Si -2.33 -1.87 -0.94", "C 0.84 -3.01 0.16", "Si -0.23 0.23 3.47", "Si -2.41 2.41 -0.93", "C -1.33 3.49 0.17", "C -3.49 1.32 0.17", "Si 2.01 0.22 -3.21", "Si -0.23 -2.01 -3.21", "C 3.01 1.29 -2.03", "C -1.30 -3.02 -2.03", "Si -0.23 2.45 -3.18", "Si -2.45 0.23 -3.18", "C 3.06 1.31 2.38", "C -1.32 -3.06 2.38", "C 0.83 3.48 -2.02", "C -3.48 -0.84 -2.02", "Si 4.11 0.22 -0.93", "Si -0.23 -4.12 -0.93", "C 0.85 3.51 2.37", "C -3.51 -0.86 2.37", "Si 1.96 -1.96 3.48"]}, "warnings_in_any_run_including_those_set_aside": {"cutoff_below_recommended": "The cutoff of 420 eV is below the recommended 500 eV.", "lost_moment": "An atom or the cell lost its initial magnetic moment.", "changed_spin": "The magnetic moment of an atom or the cell changed by 0.2 Bohr magnetons between two SCF runs.", "neb_electronic_states": "The barrier may be based on energies from two different electronic states.", "neb_end_point": "The last end point has a residual force of 0.127 eV/Å, so the barrier from this end point is underestimated."}, "run_times": ["a first look at one charge, with several r²SCAN relaxations side by side, in our DFT code (129 atoms): 255 s on 16 vCPUs (AMD EPYC).", "a stretch of the search, which is many r²SCAN relaxations and elastic bands, in our DFT code, 6 runs (129 to 251 atoms): 454 to 6,390 s each on 16 vCPUs (AMD EPYC).", "r²SCAN single point, in our DFT code, 2 runs (129 atoms): 17 to 19 s each on 16 vCPUs (AMD EPYC).", "r²SCAN single point, at the higher cutoff and on the finer mesh, in our DFT code, 3 runs (251 atoms): 195 to 263 s each on 16 vCPUs (AMD EPYC).", "relaxations in r²SCAN and then in HSE06, in our DFT code (129 atoms): 187 s on 16 vCPUs (AMD EPYC).", "elastic bands in r²SCAN and then in HSE06, with their ends' relaxations, in our DFT code, 2 runs (129 atoms): 1,394 to 1,417 s each on 16 vCPUs (AMD EPYC).", "HSE06 single point, in our DFT code (129 atoms): 137 s on 16 vCPUs (AMD EPYC)."]}